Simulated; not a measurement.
{"conductor": "Al (fcc)", "boundary": "Σ5 (310)[001] symmetric tilt boundary", "disorientation_deg": 36.9, "guest": "O", "series": ["The resistance that guests add to the Σ5 (310)[001] symmetric tilt boundary of Al (fcc)", "The resistance that O adds to conductors' grain boundaries"], "method": "Landauer transmission at zero bias between two semi-infinite perfect crystals, from plane-wave PAW DFT in our DFT code, in r²SCAN, PBEsol and LAK (the meta-GGA of Lebeda, Aschebrock and Kümmel), all on one structure. The junction's potential comes from a slab of 81 atoms, with about 15 Å or more of each crystal, k-points that span 38 Å or more, a Gaussian smearing of 0.1 eV and no search for lower electronic states. Each crystal's potential comes from a bulk run of its own. The plane waves fade out smoothly around 540 eV in r²SCAN, 510 eV in PBEsol and 570 eV in LAK. The conductance per area, G, is averaged over the electrons' energies at 300 K, with the atoms at rest, and is summed over 811 inequivalent k-points in r²SCAN, which the program refined. With G₁ and G₂ the perfect crystals' ballistic conductances, the specific resistance is 1/G − (1/G₁ + 1/G₂)/2, a formula that takes the arriving electrons' directions to be randomised. 1 fΩ m² is 10⁻¹⁵ Ω m². Those sizes and methods are of the cell with 3.96 guests per nm². The clean boundary has the same cutoffs, in its own repeat.", "structure_found_by": "The clean boundary is flat, ordered and at 0 K. 11,416 trials on interatomic potentials, ranked by the learned potential PET-MAD, proposed its forms. r²SCAN relaxed the best in a periodic bicrystal, whose boundaries are about 14 Å apart, and this is the lowest that ended soundly, or the simplest that ties with it. It was then set between two perfect crystals at r²SCAN's lattice, which were held at the offset of that bicrystal's grains, and r²SCAN relaxed the 21 Å between them again, in a slab with about 7 Å or more of each. At 0.99 guests per nm², a learned potential proposed the guest's sites, r²SCAN relaxed 7 of them, and the lowest sound one was taken. Each denser cell starts from that site in a smaller repeat, with no new search, so it needn't be the lowest form at its coverage, and whether it would form wasn't calculated. Every cell was relaxed as a bicrystal with guests at one of its two boundaries, whose grains could part and slide, and then between perfect crystals as the clean one was. The guests are an ordered array, and not a random one. The dilute guest had no moment over 0.1 μB, so no cell has spin.", "tests": "On 15 ordered grain boundaries in 11 conductors, 25 Å of each crystal in the slab changed the resistance by at most 0.5%. Relaxing a region about 10 Å thicker around each of those boundaries changed its resistance by at most 2%. As a second code, SIESTA with TBtrans repeated 200 of our smaller ordered boundaries in PBEsol, on the same structures and by the same formula. Of those, 95 had a guest, and 183 were drawn at random. It gave no result on 2 more. Our DFT code's whole resistance differed from SIESTA's by a median 1.3%, and by at most 20%. In seven null tests, in which the guest was the host's own atom in a shaken supercell, the resistance came within 1.5% of the clean boundary's, and our margin for a real change is twice that. Without the refined run, what the guests add in the main method moved by a median 0.2% of the clean boundary's resistance, and by at most 3%, in 51 cells of 19 cases. A null test at copper's coherent twin was then 3.6% off, so without that run the margin is 7% at a boundary that reflects under a tenth.", "lab_check": "We found no usable measurement of what a known amount of an impurity adds to a boundary's resistance. On elemental metals' clean boundaries this method missed its lab check, as in earlier studies, since real polycrystals resisted up to several times as much.", "the_dilute_site": {"about": "In r²SCAN, PBEsol and RPBE, on r²SCAN's structures, scaled to each method's lattice, at a fixed length and at 0 K. A negative energy favours the boundary over the guest's lowest site in the bulk. In 20 tests, twice the area moved such an energy by about 0.04 eV on average (3 to 6% of the mean size), and by 0.2 eV at most. The lab check above isn't of these energies.", "sort": "an added atom", "distance_from_the_boundary's_plane_A": 0.98, "segregation_energy_eV": {"r²SCAN": -0.2, "PBEsol": -0.13, "RPBE": -0.13}}, "by_coverage": [{"guests_per_nm2": 0.99, "guests'_spacing_along_their_rows_and_between_those_A": [10.2, 9.9], "doubts": ["Some of these results are doubtful; see the notes after them."], "results": {"r²SCAN": {"specific_resistance_fOhm_m2": 0.409, "conductance_per_fOhm_m2": 0.9047, "perfect_crystal's_ballistic_conductance_per_fOhm_m2": 1.44, "percent_of_channels_reflected": 37.0, "program's_estimate_of_the_k_sum's_error_in_the_conductance_percent": 0.7}, "PBEsol": {"specific_resistance_fOhm_m2": 0.381, "conductance_per_fOhm_m2": 0.9606, "perfect_crystal's_ballistic_conductance_per_fOhm_m2": 1.52, "percent_of_channels_reflected": 36.6, "program's_estimate_of_the_k_sum's_error_in_the_conductance_percent": 0.8}, "LAK": {"specific_resistance_fOhm_m2": 0.414, "conductance_per_fOhm_m2": 0.8899, "perfect_crystal's_ballistic_conductance_per_fOhm_m2": 1.41, "percent_of_channels_reflected": 36.9, "program's_estimate_of_the_k_sum's_error_in_the_conductance_percent": 0.8}}, "clean_boundary's_specific_resistance_fOhm_m2": {"r²SCAN": 0.345, "PBEsol": 0.318, "LAK": 0.35}, "added_resistance_fOhm_m2": {"r²SCAN": 0.063, "PBEsol": 0.063, "LAK": 0.064}, "added_as_percent_of_the_clean": {"r²SCAN": 18, "PBEsol": 20, "LAK": 18}, "agreement": "All 3 methods with a value have it raise the resistance, by 18% to 20%.", "in_r²SCAN": {"guest's_neighbours_within_1.25_times_its_shortest_bonds_A": {"Al": [1.86, 1.9, 1.91, 1.93]}, "widening_over_the_clean_boundary_A": 0.06, "grains'_slide_from_the_start_A": 0.05, "largest_change_in_a_distance_under_3.5_A_from_the_start_A": 0.04, "guest's_Bader_charge_e": "left out, as the program doubted its basins"}, "notes_on_the_results": {"doubts": ["In r²SCAN and PBEsol and LAK this cell or the clean one lacks the second, refined self-consistent run, so their difference is less sure."]}}, {"guests_per_nm2": 3.96, "guests'_spacing_along_their_rows_and_between_those_A": [4.0, 6.3], "doubts": ["Some of these results are doubtful; see the notes after them."], "results": {"r²SCAN": {"specific_resistance_fOhm_m2": 0.673, "conductance_per_fOhm_m2": 0.7307, "perfect_crystal's_ballistic_conductance_per_fOhm_m2": 1.44, "percent_of_channels_reflected": 49.1, "program's_estimate_of_the_k_sum's_error_in_the_conductance_percent": 0.7}, "PBEsol": {"specific_resistance_fOhm_m2": 0.63, "conductance_per_fOhm_m2": 0.7752, "perfect_crystal's_ballistic_conductance_per_fOhm_m2": 1.52, "percent_of_channels_reflected": 48.9, "program's_estimate_of_the_k_sum's_error_in_the_conductance_percent": 0.6}, "LAK": {"specific_resistance_fOhm_m2": 0.688, "conductance_per_fOhm_m2": 0.7158, "perfect_crystal's_ballistic_conductance_per_fOhm_m2": 1.41, "percent_of_channels_reflected": 49.3, "program's_estimate_of_the_k_sum's_error_in_the_conductance_percent": 0.8}}, "clean_boundary's_specific_resistance_fOhm_m2": {"r²SCAN": 0.345, "PBEsol": 0.318, "LAK": 0.35}, "added_resistance_fOhm_m2": {"r²SCAN": 0.327, "PBEsol": 0.313, "LAK": 0.338}, "added_as_percent_of_the_clean": {"r²SCAN": 95, "PBEsol": 98, "LAK": 96}, "agreement": "All 3 methods with a value have it raise the resistance, by 95% to 98%.", "in_r²SCAN": {"guest's_neighbours_within_1.25_times_its_shortest_bonds_A": {"Al": [1.87, 1.91, 1.91, 1.92]}, "widening_over_the_clean_boundary_A": 0.26, "grains'_slide_from_the_start_A": 0.3, "largest_change_in_a_distance_under_3.5_A_from_the_start_A": 0.33, "guest's_Bader_charge_e": "left out, as the program doubted its basins"}, "notes_on_the_results": {"doubts": ["In r²SCAN and PBEsol and LAK this cell or the clean one lacks the second, refined self-consistent run, so their difference is less sure."]}}], "the_boundary": {"about": "In r²SCAN, for the clean boundary in the periodic bicrystal. A bond joins atoms within 3.41 Å. An atom is disturbed if its neighbours lie, as a root mean square, over a tenth of the shortest bond from their places in either grain.", "lattice_constants_A": [3.995, 3.995, 3.995], "energy_J_m2": 0.631, "excess_volume_A3_per_A2": 0.43, "repeat's_area_A2": 25.2, "the_boundary's_plane_is": "a mirror", "disturbed_atoms_per_nm2": 23.8, "net_bonds_missing_per_nm2": 11.9, "shortest_distances_A": {"bicrystal": {"Al–Al": 2.57}, "bulk": {"Al–Al": 2.82}}}, "structure_at_3.96_guests_per_nm2": {"guest's_place_among_the_atoms_between_counted_from_0": 15, "repeat_in_the_plane_A": [[3.9947, 0.0, 0.0], [0.0, 6.3161, 0.0]], "lower_crystal": {"fills_the_heights_below_A": 3.975, "vectors_A": [[-3.9947, 0.0, 0.0], [0.0, -6.3161, 0.0], [1.9973, -1.8948, 0.6316]], "atoms_A": [["Al", 3.018, 0.926, 6.818]]}, "atoms_between_A": [["Al", 3.023, 2.172, 4.298], ["Al", 1.027, 0.27, 4.925], ["Al", 3.025, 4.686, 5.547], ["Al", 1.025, 2.791, 6.182], ["Al", 3.026, 0.886, 6.806], ["Al", 1.019, 5.292, 7.441], ["Al", 3.02, 3.4, 8.075], ["Al", 1.022, 1.504, 8.694], ["Al", 3.008, 5.91, 9.314], ["Al", 1.031, 4.022, 9.998], ["Al", 3.053, 2.143, 10.577], ["Al", 1.03, 0.22, 11.232], ["Al", 3.055, 4.666, 11.897], ["Al", 1.074, 2.709, 12.488], ["Al", 2.985, 0.769, 13.052], ["O", 0.047, 4.031, 13.405], ["Al", 2.922, 3.026, 14.512], ["Al", 0.982, 5.17, 14.637], ["Al", 3.018, 0.553, 15.683], ["Al", 0.959, 2.479, 16.319], ["Al", 2.995, 4.395, 16.846], ["Al", 1.014, 6.251, 17.505], ["Al", 2.993, 1.851, 18.2], ["Al", 0.999, 3.751, 18.783], ["Al", 3.002, 5.64, 19.422], ["Al", 0.993, 1.219, 20.061], ["Al", 2.992, 3.126, 20.689], ["Al", 0.994, 5.024, 21.318], ["Al", 2.989, 0.604, 21.954], ["Al", 0.993, 2.503, 22.574], ["Al", 2.997, 4.399, 23.208], ["Al", 0.995, -0.019, 23.83], ["Al", 2.994, 1.876, 24.46]], "upper_crystal": {"fills_the_heights_above_A": 24.782, "vectors_A": [[3.9947, 0.0, 0.0], [0.0, 6.3161, 0.0], [-1.9973, 1.8948, 0.6316]], "atoms_A": [["Al", 2.992, 0.629, 21.939]]}}, "run_times": ["r²SCAN relaxation between two leads, in our DFT code (54 atoms): 7 s on one H200.", "r²SCAN relaxation of a bicrystal and its third vector, in our DFT code, 2 runs (176 to 177 atoms): 19 to 203 s each on 32 vCPUs (AMD EPYC, Intel Xeon).", "r²SCAN relaxation between two leads, in our DFT code, 2 runs (55 to 217 atoms): 115 to 123 s each on 32 vCPUs (AMD EPYC, Intel Xeon).", "r²SCAN transmission in our DFT code (321 atoms): 424 s on one H100.", "PBEsol transmission in our DFT code (321 atoms): 379 s on one H100.", "LAK transmission in our DFT code, 2 runs (80 to 321 atoms): 41 to 512 s each on one H100.", "r²SCAN transmission in our DFT code, 2 runs (80 to 81 atoms): 232 to 510 s each on 32 vCPUs (AMD EPYC, Intel Xeon).", "PBEsol transmission in our DFT code, 2 runs (80 to 81 atoms): 204 to 723 s each on 32 vCPUs (AMD EPYC, Intel Xeon).", "r²SCAN relaxation of a bicrystal and its third vector, in our DFT code, 2 runs (44 to 45 atoms): 21 to 43 s each on 16 vCPUs (AMD EPYC, Intel Xeon).", "LAK transmission in our DFT code (81 atoms): 389 s on 32 vCPUs (AMD EPYC)."]}